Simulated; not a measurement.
{"formula": "Y2Ru2Al", "space_group": "Immm", "property": "relaxed structure and formation energy", "method": {"name": "r²SCAN", "program": "dft", "known_error": "On alloys and other crystals with few anions or none in our tests, it missed measured formation enthalpies by 0.05 eV per atom and volumes by 1.5% on average. Its competing phases and elements may have used one too. Put on one zero, their energies agreed within 0.13 meV per atom in nine of ten, but about one magnetic run in fifty ended in another state."}, "notes": ["The hull is built from a list of measured and predicted phases of these elements, in the same method. Most of those were relaxed by a learned potential and then loosely by DFT, which in a few left the potential's cell as it was.", "In our tests the cohesive energies of 22 transition metals missed by 0.4 eV per atom on average, and a compound carries its elements' errors in proportion.", "The states at the Fermi level are averaged over about 0.1 eV.", "The formation energy is relative to hcp Y (ferromagnetic in r²SCAN, unlike the real metal; the moments lower that metal by about 40 meV per Y atom), hcp Ru and fcc Al."], "caution": "Some of these results are doubtful; see the notes after them.", "structure": {"cell": {"a": 4.066, "b": 5.767, "c": 8.543}, "sites": [["Y", "4i", 0, 0, 0.2941], ["Ru", "4g", 0, 0.2746, 0], ["Al", "2b", 0, 0.5, 0.5]], "relaxed_in": "r²SCAN", "before_relaxation": {"source": "a calculated one, made by putting other elements into a structure from the Materials Project or the Crystallography Open Database and relaxing it with the learned potential PET-OMat", "space_group": "Immm", "cell": {"a": 4.007, "b": 5.893, "c": 8.544}, "sites": [["Y", "4i", 0, 0, 0.2948], ["Ru", "4g", 0, 0.2696, 0], ["Al", "2b", 0, 0.5, 0.5]]}}, "values": {"formation_energy_eV_per_atom": -0.506, "energy_above_hull_meV_per_atom": 0, "cohesive_energy_eV_per_atom": 5.39, "band_gap_eV": 0.0, "states_at_fermi_level_per_eV_per_atom": 0.68, "unenhanced_sommerfeld_coefficient_mJ_per_K2_per_mol_of_atoms": 1.61, "density_g_per_cm3": 6.75, "volume_Å3_per_atom": 20.03, "magnetic_order": "none", "dimensions_of_bonding": 3, "is_polar": false, "nearest_neighbours_Å": {"Ru–Al": 2.58, "Y–Ru": 2.97}, "neighbours": {"Y": "6 Ru (2 at 2.97 and 4 at 2.99 Å), 4 Al (2 at 3.23 and 2 at 3.38 Å) and 5 Y (1 at 3.52 and 4 at 3.61 Å)", "Ru": "2 Al at 2.58 Å, 2 Ru at 2.60 and 3.17 Å and 6 Y (2 at 2.97 and 4 at 2.99 Å)", "Al": "4 Ru at 2.58 Å and 8 Y (4 at 3.23 and 4 at 3.38 Å) [distorted icosahedron]"}, "lowest_mixture_of_other_formulas": [{"formula": "Y3Ru3Al", "space_group": "Cmcm", "share_of_atoms": 0.778, "formation_energy_eV_per_atom": -0.451, "structure_is_from": "Alexandria"}, {"formula": "Y6Ru5Al7", "space_group": "P6_3/mcm", "share_of_atoms": 0.2, "formation_energy_eV_per_atom": -0.647, "structure_is_by_analogy": true}, {"formula": "RuAl", "space_group": "Pm-3m", "share_of_atoms": 0.022, "formation_energy_eV_per_atom": -0.712, "structure_is_from": "the Materials Project"}], "energy_above_that_mixture_meV_per_atom": -10}, "notes_on_the_results": {"notes": ["DFT reaches this structure both by itself and after a learned potential has taken the relaxation's first steps. No distortion of lower symmetry was looked for, except any that an order of spins or orbitals brings, so the crystal may be unstable against one.", "Learned potentials relaxed some other structures of this formula and put them higher, and DFT didn't calculate them, so one may still be lower.", "No lower state came from starting with parallel or opposed spins. The first, coarse run had moments, which died in the relaxation."]}, "run_times": {"relaxation_and_ground_state": ["The learned potential PET-MAD, first guess at the structure, which DFT may not use (5 atoms): 22 s on 4 vCPUs (Intel Xeon).", "r²SCAN single point, 10 runs: from 7 s (5 atoms, 288 k-points, light settings) to 20 s (10 atoms, 144 k-points, spin-polarised, light settings) on 4 vCPUs (AMD EPYC), summing to 1.9 min.", "r²SCAN single point, 3 runs (10 atoms, spin-polarised, light settings): from 9 s to 11 s (both of those: 180 k-points) on 16 vCPUs (AMD EPYC), summing to 29 s.", "r²SCAN relaxation, 3 runs (5 atoms): from 10 s (864 k-points, 5 steps) to 17 s (432 k-points, spin-polarised, 8 steps) on 16 vCPUs (AMD EPYC), summing to 41 s.", "r²SCAN relaxation (5 atoms, 160 k-points, 4 steps): 9 s on 4 vCPUs (AMD EPYC).", "r²SCAN single point with band energies (5 atoms, 576 k-points, bands at 331 k-points): 16 s on 4 vCPUs (AMD EPYC).", "Together these used 30 vCPU-minutes."]}}